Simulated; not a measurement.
{"step": "Rh(CH2CHCH2)2(CH2CHCH)* → Rh(CH2CHCH2)2* + CH2CHCH*", "face": "Rh(211)", "about": "Part of a network of reactions for the thermal atomic layer deposition of Rh on itself. The slab was cut from the crystal at rev-vdW-DF2's lattice (a = 3.811 Å), and is 8.4 Å thick, with its lowest 50% of atoms held. It has (111) terraces three atoms wide, between (100) steps. In rev-vdW-DF2's tests of this slab with Cl, CO and an adatom, a finer k-mesh than the energies' moved an energy of adsorption by up to 0.02 eV (1.3%), a wider cell (where the site was the same) by 0.006 eV (0.4%), and more held layers by 0.03 eV (1.7%), where the percentages are of those energies' mean size. The clean slab has no moment in rev-vdW-DF2, but r²SCAN+rVV10 has a magnetic state that is 2 meV an atom lower, which isn't used.", "method": "Plane-wave PAW DFT in our DFT code. rev-vdW-DF2 made the structures and vibrations, from starts that learned potentials proposed, and r²SCAN+rVV10, optB88-vdW and RPBE are single points on those structures. optB88-vdW is close kin to rev-vdW-DF2, so their agreement shows little, and RPBE has no dispersion, so it binds large fragments too weakly. A star marks what is adsorbed. Each fragment is alone in its cell on a clean face, where a film that grows is crowded and rough. Energies are electronic, with no zero-point energy unless they say so. The slab is Rh120, with its lowest 60 atoms held, in a cell of 1.78 nm² by 25 Å, with a dipole correction. Its k-mesh is 2×2 shifted for structures and 2×2 shifted for energies, which are extrapolated from a Gaussian smearing of 0.2 eV. Each energy had a search for lower electronic states. rev-vdW-DF2's also tested for a magnet, and the other methods have spin only where it found one. Wavenumbers are with the slab held still, so by the reduced mass the stretch of a bond to one of its atoms is too low, by up to about half where that atom is much the lighter. Reactants and products are each at their lowest found, and apart, from runs that aren't among those timed here. Atoms count as bonded within 1.22 times the sum of their covalent radii plus 0.1 Å, and hollows of different stacking aren't told apart.", "search": "The learned potential PET-MAD began 32 scans, and refined the lowest, which it also tried at 24 other places. Another learned potential climbed from 32 copies of the lowest tops. DFT tried 3 of the lowest paths, and a lower one may exist. Moves between sites and conformers are taken to be faster than the step. One calculator jumped between all these structures, which is the likely cause of any warning on its trajectory's energy.", "known_errors": ["Against 15 barriers of small molecules on Ru, Rh, Ir and NiAl, derived from measurements (three are those of functionals that match molecular beams, one of them RPBE), the mean absolute error was 0.41 eV (46% of the mean size) in rev-vdW-DF2, 0.50 (55%) in r²SCAN+rVV10, 0.35 (39%) in optB88-vdW and 0.16 (18%) in RPBE. On average rev-vdW-DF2 put the 7 from the gas 0.56 eV (77%) too low, the 5 splittings on the surface 0.29 eV (31%) too low and the 3 recombinations 0.28 eV (22%) too high. In rev-vdW-DF2, 29 differences between them of over 0.2 eV (0.87 on average) were 58% off, and 86% had the right sign. So rev-vdW-DF2 missed our pass mark (0.2 eV and 25%, with differences under 50% off and 85% right in sign). RPBE met it. Trends between faces are barely tested. No measured case had a halogen, a precursor or a large ligand, or was on Mo or a silicide.", "In all 26 whole reactions that were checked against tabulated enthalpies (of metal halides, carbonyls and RuO₄), all four methods put the way from the gaseous precursor to the film too far uphill, by a mean 1.6 to 1.9 eV a molecule (47% to 57% of the mean size). Their spread doesn't show this error, and how it's shared among the steps is unknown.", "A random 162 steps were searched again on PET-MAD alone, about three times as hard and from another seed. In rev-vdW-DF2 its top was over 0.1 eV lower (about 14% of a typical barrier) in 24, and that much higher in 11. Only 10 of the lower ones were converged saddles that lead to the products, and those were at most 0.5 eV lower.", "As a test of the program alone, VASP made r²SCAN+rVV10 single points on the same structures for 1099 steps of smaller fragments without spin. Its barriers differed from our DFT code's by a mean 0.004 eV (0.6% of their mean size), and by at most 0.03."], "outcome": "The top is a saddle that was converged on DFT's forces, with a negative curvature along its mode. DFT relaxations from its two sides gave the structures before and after it. Those could stop at 0.05 eV/Å, so either may be a shelf and no true minimum. The saddle's mode hardly changes the reacting Rh–C distance, so it's mainly another motion, such as a turn, a slide or an approach to the slab.", "top_above_the_reactants_eV": {"rev-vdW-DF2": 0.18, "r²SCAN+rVV10": 0.17, "optB88-vdW": 0.15, "RPBE": 0.09, "range": "0.09 eV, 61% of their mean size (0.03 eV without RPBE)"}, "reaction_energy_eV": {"rev-vdW-DF2": -0.47, "r²SCAN+rVV10": -0.55, "optB88-vdW": -0.53, "RPBE": -0.57, "range": "0.10 eV, 19% of their mean size (0.08 eV without RPBE)", "signs": "agree"}, "rates": {"about": "By transition-state theory, at kT/h over the highest in free energy of the top and the two sides, with no tunnelling, diffusion or count of equivalent paths. Where two fragments meet, a constant is per site, and is to be multiplied by both coverages. The adsorbate's atoms vibrate harmonically on a rigid slab, with imaginary modes and those under 50 cm⁻¹ raised to that, which understates the entropy of what is loosely bound.", "°C": [200, 300, 400], "forward": {"rev-vdW-DF2_zero_point_change_to_the_top_eV": -0.03, "rev-vdW-DF2_prefactor_over_the_top_at_300_°C_per_s": "7.0e+12", "log10_rate_constant_per_s": {"rev-vdW-DF2": [11.3, 11.6, 11.8], "r²SCAN+rVV10": [11.3, 11.6, 11.8], "optB88-vdW": [11.6, 11.9, 12.0], "RPBE": [12.2, 12.4, 12.5], "range": [0.9, 0.8, 0.7], "range_without_RPBE": [0.3, 0.3, 0.2]}}, "backward": {"rev-vdW-DF2_zero_point_change_to_the_top_eV": -0.04, "rev-vdW-DF2_prefactor_over_the_top_at_300_°C_per_s": "4.4e+12", "log10_rate_constant_per_s": {"rev-vdW-DF2": [6.2, 7.4, 8.2], "r²SCAN+rVV10": [5.4, 6.7, 7.6], "optB88-vdW": [5.9, 7.1, 8.0], "RPBE": [6.1, 7.3, 8.1], "range": [0.8, 0.7, 0.6], "range_without_RPBE": [0.8, 0.7, 0.6]}}}, "in_rev-vdW-DF2": {"apart": {"Rh(CH2CHCH2)2(CH2CHCH)*": "Rh to 5 Rh; C to 2 Rh (×3); H to 1 Rh (×2); C to 1 Rh (×3)", "Rh(CH2CHCH2)2*": "Rh to 5 Rh; C to 2 Rh (×2); H to 1 Rh (×2); C to 1 Rh", "CH2CHCH*": "C to 2 Rh; C to 1 Rh (×2)"}, "along_the_path": {"before": {"eV_against_the_top_on_the_structures_mesh": -0.17, "parting_Rh1–C18_Å": 2.2, "bonded": "Rh to 5 Rh; C to 2 Rh (×3); H to 1 Rh (×2); C to 1 Rh (×3)"}, "top": {"eV_against_the_top_on_the_structures_mesh": 0.0, "parting_Rh1–C18_Å": 2.8, "bonded": "Rh to 5 Rh; C to 2 Rh; H to 1 Rh; C to 1 Rh (×4); C to 3 Rh"}, "after": {"eV_against_the_top_on_the_structures_mesh": -0.25, "parting_Rh1–C18_Å": 3.16, "bonded": "Rh to 5 Rh; C to 2 Rh (×2); H to 1 Rh (×2); C to 1 Rh (×4)"}}, "at_the_top": {"bonds_to_the_slab_Å": {"Rh1–Rh(s)": [2.65, 2.66, 2.7, 2.73, 2.75], "C2–Rh(s)": [2.12, 2.4], "H3–Rh(s)": [1.93], "C13–Rh(s)": [2.13], "C15–Rh(s)": [2.15], "C18–Rh(s)": [2.02, 2.24, 2.45], "C20–Rh(s)": [2.17], "C22–Rh(s)": [2.12]}, "own_bonds_Å": {"C2–H3": 1.15, "Rh1–C5": 2.26, "C2–C5": 1.47, "Rh1–C7": 2.16, "C5–C7": 1.41, "Rh1–C10": 2.19, "C10–C13": 1.47, "C13–C15": 1.42, "C18–C20": 1.43, "C20–C22": 1.45}, "bader_charge_e": -0.5, "bader_charges_e": {"Rh1": 0.24, "C2": -0.18, "C5": -0.06, "C7": -0.09, "C10": -0.09, "C13": -0.11, "C15": -0.1, "C18": -0.28, "C20": -0.08, "C22": -0.16}, "work_function_eV": {"clean": 5.14, "with_it": 4.46}, "d_band_centre_of_the_bonded_atoms_when_clean_eV": -1.72, "largest_move_of_a_slab_atom_Å": 0.16, "wavenumbers_cm-1": "130i 69 86 98 112 131 138 151 165 169 221 237 322 323 336 350 363 375 408 419 429 477 485 495 577 625 664 716 719 724 804 869 890 891 899 906 911 932 945 945 992 1013 1056 1081 1120 1138 1146 1170 1182 1207 1295 1324 1345 1361 1385 1387 1438 1467 2416 2543 2706 2864 2954 2957 2997 2997 3007 3018 3023 3044 3092 3104", "structure_Å": "Rh1 0.00 0.00 0.96; C2 -0.92 -2.84 1.76; H3 -0.64 -3.95 1.81; H4 -1.71 -2.69 2.51; C5 0.28 -2.01 1.96; H6 1.21 -2.40 1.53; C7 0.35 -0.94 2.87; H8 -0.49 -0.77 3.55; H9 1.32 -0.59 3.22; C10 -0.72 1.65 2.20; H11 -0.52 1.35 3.24; H12 -0.12 2.53 1.93; C13 -2.15 1.89 1.93; H14 -2.48 2.98 1.93; C15 -3.16 0.91 2.11; H16 -4.20 1.21 2.18; H17 -2.91 -0.03 2.61; C18 2.34 1.52 1.11; H19 1.58 2.28 1.38; C20 3.48 1.48 1.97; H21 3.59 2.26 2.74; C22 4.41 0.37 1.97; H23 5.29 0.48 2.61; H24 3.93 -0.64 2.06; Rh(s) -0.12 1.29 -1.37; Rh(s) 0.44 -1.36 -1.37; Rh(s) 2.25 0.39 -0.57; Rh(s) -2.38 0.80 0.11; Rh(s) -1.76 -1.86 0.09; Rh(s) -1.19 -4.47 0.03; Rh(s) 1.77 3.08 -0.70; Rh(s) 4.22 2.17 0.05; Rh(s) 4.75 -0.53 0.08"}}, "notes": ["Whatever has over nine atoms other than H is in a wider cell than the rest. Each energy is taken against its own cell's clean slab."], "run_times": ["a search for a fragment's poses with the learned potential PET-MAD (144 atoms): 2,005 s on 16 vCPUs (Intel Xeon).", "a search for a step's saddles with the learned potential PET-MAD (144 atoms): 1,599 s on 16 vCPUs (Intel Xeon).", "rev-vdW-DF2 search for a saddle and its ends in our DFT code, with the learned potential PET-MAD choosing the steps, 2 runs (144 atoms): 2,816 to 10,687 s each on 16 vCPUs (Intel Xeon).", "rev-vdW-DF2 relaxation of a slab in our DFT code (120 atoms): 124 s on 16 vCPUs (AMD EPYC).", "rev-vdW-DF2 single point on a slab in our DFT code, with a search for lower electronic states, 3 runs (120 to 144 atoms): 351 to 700 s each on 16 vCPUs (AMD EPYC, Intel Xeon).", "r²SCAN+rVV10 single point on a slab in our DFT code, with a search for lower electronic states, 2 runs (120 to 144 atoms): 295 to 373 s each on 16 vCPUs (AMD EPYC).", "optB88-vdW single point on a slab in our DFT code, with a search for lower electronic states, 2 runs (120 to 144 atoms): 85 to 107 s each on 16 vCPUs (AMD EPYC).", "RPBE single point on a slab in our DFT code, with a search for lower electronic states, 2 runs (120 to 144 atoms): 174 to 244 s each on 16 vCPUs (Intel Xeon).", "searches for saddles and their ends with a learned potential, and not DFT (144 atoms): 40 s on one shared H100.", "rev-vdW-DF2 force constants of an adsorbate by finite differences in our DFT code, 4 runs (144 atoms): 1,938 to 6,143 s each on 16 vCPUs (AMD EPYC, Intel Xeon)."]}